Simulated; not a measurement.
{"formula": "Hg3CdTe4", "space_group": "P-43m", "property": "shifts of the vibrations at Γ with pressure", "method": {"name": "harmonic modes at Γ, from force constants by displacements in r²SCAN+rVV10, in cells with 2% less and more volume, with the shape and atoms relaxed", "program": "The DFT code, with our own scripts for the modes and their slopes", "known_error": "In our only test on a metal, Sb, the slope was nearly twice the measured one, while in 14 insulators without moments, half of 62 measured slopes, all under 10 cm⁻¹ per GPa, were met within 0.4."}, "notes": ["A Grüneisen parameter is −d ln ν/d ln V, and a slope is that times the frequency over the bulk modulus, both at zero pressure and 0 K.", "Under 50 cm⁻¹ neither a Grüneisen parameter nor a slope counts as a value, since a small error in the forces can change them much.", "In our tests, two codes' Grüneisen parameters differed by up to 0.15 for lines above 170 cm⁻¹, and mostly by up to 0.4 for those from 90 to 150, and none under 90 was compared. For a line near 90 cm⁻¹ that pressure softens fast, they were −5.9 and −4.4.", "In our tests on 20 non-magnetic metals in r²SCAN, 1.5 times the k-points along each axis changed the highest line's Grüneisen parameter by 3% or less in 18, and by 10 and 14% in the other two.", "The k-points can move a metal's low modes far: in our tests a denser mesh raised one by half in one metal, and made a large imaginary one real in another.", "The values leave out spin–orbit coupling."], "caution": "Some of these results are doubtful; see the notes after them.", "values": {"highest_mode_slope_cm-1_per_GPa": 6.8, "highest_mode_gruneisen_parameter": 2.0, "least_gruneisen_parameter_of_modes_from_50_cm-1": 1.5, "modes": [{"frequency_cm-1": 10, "symmetry": "T1", "allowed_in": "neither Raman nor infrared", "gruneisen_parameter": null, "slope_cm-1_per_GPa": null, "kinetic_energy_and_motion": "Hg 78%, Te 22%"}, {"frequency_cm-1": 20, "symmetry": "T2", "allowed_in": "Raman and infrared", "gruneisen_parameter": null, "slope_cm-1_per_GPa": null, "kinetic_energy_and_motion": "Hg 44%, Te 29%, Cd 27%"}, {"frequency_cm-1": 96, "symmetry": "T2", "allowed_in": "Raman and infrared", "gruneisen_parameter": 1.5, "slope_cm-1_per_GPa": 3.3, "kinetic_energy_and_motion": "Hg 76%"}, {"frequency_cm-1": 115, "symmetry": "T2", "allowed_in": "Raman and infrared", "gruneisen_parameter": 2.1, "slope_cm-1_per_GPa": 5.6, "kinetic_energy_and_motion": "Te 59%, Hg 29%; stretches Hg–Te"}, {"frequency_cm-1": 129, "symmetry": "E", "allowed_in": "Raman", "gruneisen_parameter": 1.6, "slope_cm-1_per_GPa": 4.9, "kinetic_energy_and_motion": "Te 100%; stretches Hg–Te"}, {"frequency_cm-1": 130, "symmetry": "A1", "allowed_in": "Raman", "gruneisen_parameter": 1.5, "slope_cm-1_per_GPa": 4.6, "kinetic_energy_and_motion": "Te 100%"}, {"frequency_cm-1": 133, "symmetry": "T1", "allowed_in": "neither Raman nor infrared", "gruneisen_parameter": 2.1, "slope_cm-1_per_GPa": 6.4, "kinetic_energy_and_motion": "Te 78%, Hg 22%; stretches Hg–Te"}, {"frequency_cm-1": 146, "symmetry": "T2", "allowed_in": "Raman and infrared", "gruneisen_parameter": 2.0, "slope_cm-1_per_GPa": 6.8, "kinetic_energy_and_motion": "Te 59%, Cd 39%; stretches Cd–Te"}], "bulk_modulus_GPa": 43}, "structure": {"cell": {"a": 6.525}, "sites": [["Hg", "3c", 0, 0.5, 0.5], ["Cd", "1a", 0, 0, 0], ["Te", "4e", 0.2496, 0.2496, 0.2496]], "relaxed_in": "r²SCAN+rVV10", "starting_structure": "a calculated one from the Materials Project"}, "ground_state": {"method": "r²SCAN+rVV10", "program": "dft", "energy_above_hull_meV_per_atom": 4, "magnetic_order": "none"}, "notes_on_the_results": {"notes": ["If it's really a metal, free electrons largely hide the infrared lines.", "The lowest frequency is too near zero to tell whether the crystal would distort, since for such a vibration a real one under 20 cm⁻¹ can't be told from an imaginary one.", "A separate calculation of its harmonic spectrum, by frozen waves, found no imaginary mode at its own wavevectors.", "The remaining notes are on the crystal's structure and ground state.", "The ground state's bands, in r²SCAN+rVV10, touch or overlap only slightly, and that functional can close a real gap."]}, "run_times": {"this_property": ["r²SCAN+rVV10 relaxation in a fixed cell, 3 runs (8 atoms, 500 k-points): from 7 s (1 step) to 9 s (2 steps) on 16 vCPUs (AMD EPYC), summing to 25 s.", "r²SCAN+rVV10 finite-difference Γ-point phonons with their ground state, 3 runs (8 atoms, 500 k-points): 2.0 to 2.1 min each on 16 vCPUs (AMD EPYC), summing to 6.1 min.", "Together these used 1.7 vCPU-hours."]}}